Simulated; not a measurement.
{"formula": "NiO", "space_group": "Fm-3m", "property": "relaxed structure and ground state", "method": {"name": "r²SCAN+D4", "program": "dft", "in_general": "The crystal is relaxed with density functional theory in a plane-wave PAW code, using r²SCAN+D4, with spin. That is r²SCAN, a meta-GGA functional, with the D4 correction for dispersion forces. DFT starts from a learned potential's guess (PET-MAD or PET-OMat) where that lies near the starting structure, and from the starting structure too where the guess goes far. A few collinear magnetic orders are tried wherever a moment survives, and the relaxation keeps the starting symmetry unless such an order lowers it. All this is at 0 K, for perfectly ordered crystals, without zero-point energy, spin–orbit coupling or a Hubbard U. D4 adds an attraction between pairs of atoms, whose strength goes by their elements, their numbers of neighbours and their estimated charges, and a term for triples. For many elements the pairs' strength can change abruptly with the number of neighbours, which put steps of up to 40 meV per atom in the energies of their measured crystals as we scaled the cells. Such steps turned up with Be, Na, Mg, K, Ca, Cr, Mn, Fe, Co, Ni, Rb, Sr, Tc, Ru, Pd, In, Sn, Cs, Ba, Eu, Re, Os, Tl and Pb, though seldom with some of them. Smaller ones, of up to about 7 meV per atom, also turned up with some of the other elements, most often Mo and W."}, "notes": ["The dispersion term of r²SCAN+D4 can change abruptly with an atom's number of neighbours. As we scaled measured crystals' cells, this put steps of up to 12 meV per atom in the energies of some with Ni. We didn't check this crystal or its elements' references for such a step. One could make its cell and energy wrong."], "values": {"volume_Å3_per_atom": 8.95, "density_g_per_cm3": 6.93, "formation_energy_eV_per_atom": -1.204, "band_gap_eV": 2.37, "least_direct_gap_eV": 2.6, "magnetic_order": "antiferromagnetic", "net_spin_moment_μB_per_formula_unit": 0.0, "largest_atomic_spin_moment_μB": 1.57}, "structure": {"cell": {"a": 4.153}, "sites": [["Ni", "4a", 0, 0, 0], ["O", "4b", 0.5, 0.5, 0.5]], "relaxed_in": "r²SCAN+D4", "starting_structure": "a measured one from the Crystallography Open Database", "before_relaxation": {"space_group": "Fm-3m", "cell": {"a": 4.177}, "sites": [["Ni", "4a", 0, 0, 0], ["O", "4b", 0.5, 0.5, 0.5]]}}, "measured": ["Measured at an unlisted temperature: a = 4.177 Å (Malingowski et al., Inorganic Chemistry, 2012; COD 4329325). The relaxed volume is 1.7% smaller."], "notes_on_the_results": {"notes": ["Relaxed NiO: space group Fm-3m, 2 atoms in the primitive cell, 8.95 Å³ per atom, 6.93 g/cm³", "Neighbours: Ni has 6 O at 2.08 Å [NiO₆ octahedron]. O has 6 Ni at 2.08 Å. The shortest Ni–Ni distance is 2.94 Å.", "Formation energy: −1.204 eV per atom, from ferromagnetic fcc Ni (space group Fm-3m) and O₂ molecules.", "Magnetism: antiferromagnetic, with no net moment. Spins are opposed in half of the Ni–Ni pairs at 2.94 Å and in all at 4.15 Å. The spins form alternating (111) layers, 2.4 Å apart. The pairs that O bridges at over 140° are Ni–O–Ni at 4.15 Å (180°), all opposed. The moments within atomic spheres, whose radii are about 0.4 of each atom's shortest bond and so grow with it, are Ni ±1.57 μB.", "This is the lowest state found from seven collinear starts. On the structure relaxed from parallel spins, rougher runs with fewer k-points give the states these energies in meV per Ni, by the share of Ni–Ni pairs that are opposed: this order (half at 2.95 Å and all at 4.18 Å), −167; 1/4 at 2.95 Å and half at 4.18 Å, −93; 1/3 at 2.95 Å and 1/3 at 4.18 Å, −56; 2/3 at 2.95 Å and 1/3 at 4.18 Å, −44; parallel, 0. With each relaxed and with the full k-points, this state lies 172 meV per Ni below parallel spins. The list leaves out further states, from +27 up.", "This order strains the crystal by up to 0.3%, which is averaged out in the structure above.", "Band gap (r²SCAN+D4): 2.37 eV, indirect. The least direct gap is 2.60 eV. That is in the zone of the magnetic cell, which is twice as large as the crystal's primitive cell and folds its bands."]}, "run_times": {"this_calculation": ["r²SCAN+D4 single point, 13 runs: from 2 s (2 atoms, 9×9×9 k-mesh, light settings) to 10 s (8 atoms, 256 k-points, spin-polarised, light settings) on 4 vCPUs (Intel Xeon), summing to 65 s.", "r²SCAN+D4 relaxation, 2 runs (spin-polarised): 5 s (2 atoms, 10×10×10 k-mesh, 4 steps) and 9 s (4 atoms, 256 k-points, 5 steps) on 4 vCPUs (Intel Xeon).", "r²SCAN+D4 single point with band energies, 3 runs (4 atoms, 1,323 k-points, spin-polarised): from 7 s (bands at 11 k-points) to 11 s (bands at 156 k-points) on 4 vCPUs (Intel Xeon), summing to 26 s.", "Together these used 7.0 vCPU-minutes."]}}